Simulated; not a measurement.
{"formula": "NaAlH4", "space_group": "Cmcm", "property": "effective masses", "method": {"name": "r²SCAN without spin–orbit coupling or phonons, as the bare bands' conductivity masses, averaged over each edge's carriers at 300 K", "program": "The DFT code and BoltzTraP2 26.3.1", "known_error": "In our tests against HSE06 with spin–orbit coupling, r²SCAN's mean masses were 8% off for the electrons of 12 semiconductors and 13% off for the holes of nine, which were mostly too light."}, "notes": ["A carrier's mass is the harmonic mean over directions.", "The distance to the next band is the least at one k-point, among the states within 0.1 eV of the edge.", "Coordinates of k are in the reciprocal axes of the conventional cell.", "The remaining notes are on the crystal's structure and ground state.", "The gap in r²SCAN is typically 20 to 30% too narrow, by our tests."], "caution": "Some of these results are doubtful; see the notes after them.", "structure": {"cell": {"a": 7.028, "b": 6.398, "c": 6.996}, "sites": [["Na", "4c", 0, 0.1377, 0.25], ["Al", "4c", 0, 0.6463, 0.25], ["H", "8f", 0, 0.2006, 0.566], ["H", "8g", 0.1858, 0.4951, 0.25]], "relaxed_in": "r²SCAN", "starting_structure": "a calculated one from the Alexandria database"}, "values": {"electron_mass_mₑ": 0.92, "electron_masses_by_direction_mₑ": {"along c": 0.74, "along b": 0.94, "along a": 1.2}, "electron_density_of_states_mass_mₑ": 1.6, "effective_density_of_conduction_states_at_300_K_per_cm3": 5.1e+19, "conduction_bottom_at": "zone-boundary point k = (1, 0, 0)", "distance_to_the_next_conduction_band_eV": 0.0, "hole_mass_mₑ": 1.8, "hole_masses_by_direction_mₑ": {"along b": 1.4, "along a": 1.4, "along c": 4.8}, "hole_density_of_states_mass_mₑ": 7.8, "effective_density_of_valence_states_at_300_K_per_cm3": 5.5e+20, "valence_top_at": "zone-boundary point k = (0.5, 0.5, 0)", "distance_to_the_next_valence_band_eV": 0.0}, "ground_state": {"method": "r²SCAN", "program": "dft", "energy_above_hull_meV_per_atom": 16, "magnetic_order": "none"}, "notes_on_the_results": {"notes": ["Two bands meet at the conduction bottom, to within 5 meV.", "HSE06 puts the valence top at Γ, so the holes' masses may differ from these.", "The remaining notes are on the crystal's structure and ground state.", "The crystal lies 16 meV per atom above another structure of this formula, a measured one (COD 4031694) in space group I4_1/a."]}, "run_times": {"this_property": ["r²SCAN single point with band energies, 3 runs (12 atoms, 72 k-points): from 5 s (bands at 1 k-point) to 12 s (bands at 54 k-points) on 4 vCPUs (Intel Xeon), summing to 29 s.", "r²SCAN single point with band energies, 4 runs (12 atoms, 72 k-points): from 5 s (bands at 285 k-points) to 7 s (bands at 320 k-points) on 16 vCPUs (Intel Xeon), summing to 24 s.", "BoltzTraP2, band interpolation and Boltzmann transport (12 atoms, 6 bands, 624 irreducible k-points): 32 s on 4 vCPUs (Intel Xeon).", "Together these used 10 vCPU-minutes."]}}